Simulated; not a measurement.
{"formula": "LaFeO3", "space_group": "Pnma", "property": "the gap and the moments in HISS, a hybrid with two range separations", "method": {"name": "a middle-range hybrid, starting from the crystal as relaxed in r²SCAN+U (U = 2.5 eV on Fe)", "program": "dft", "run_in": "HISS", "in_general": "HISS has exact exchange only at middle range (Lucero et al., 2012). Spin–orbit coupling and zero-point motion are left out. Allowing for those, in our tests it usually beat HSE06 in main-group semiconductors above 1.5 eV (tetrahedral ones mostly within 0.3), copper and silver halides, and wide-gap ionic crystals, though there it stays too narrow. Narrower gaps were too wide, and transition-metal oxides' by up to 3 eV. The DFT code gives the levels and the moments, and our own scripts find the band edges among them.", "caveats": ["The authors of HISS fitted its three parameters partly to the band gaps of a small set of solids, and this crystal may have been among them."]}, "notes": ["The DFT code calculated the crystal as relaxed in r²SCAN+U, with no atom moved and in its magnetic order, in HISS, which has exact exchange only at middle range, on PBE: at most 36%, where two electrons are 0.8 Å apart, and none where they meet or are far apart."], "structure": {"cell": {"a": 5.588, "b": 7.869, "c": 5.557}, "sites": [["La", "4c", 0.0328, 0.25, 0.4928], ["Fe", "4a", 0, 0, 0], ["O", "4c", 0.4838, 0.25, 0.5769], ["O", "8d", 0.2154, 0.541, 0.716]], "relaxed_in": "r²SCAN+U (U = 2.5 eV on Fe)", "starting_structure": "a measured one from the Crystallography Open Database"}, "values": {"band_gap_by_HISS_in_eV": 4.61, "excess_of_the_least_direct_gap_over_the_band_gap_by_HISS_in_eV": 0}, "notes_on_the_results": {"notes": ["Band gap (HISS): 4.61 eV, direct, at the zone-boundary point k = (0, 0.5, 0.5). r²SCAN+U's own gap is 2.69 eV, and direct. Here k is in the reciprocal axes of the conventional cell.", "Moments in HISS: Fe 4.05 (3.93 before) μB, with a net moment of 0.00 μB per formula unit."]}, "run_times": {"this_calculation": ["HISS single point with band energies (20 atoms, 36 k-points, bands at 8 k-points, spin-polarised): 17 min on 16 vCPUs (AMD EPYC)."]}}